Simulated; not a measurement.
{"material": "amorphous Sb₁₈Ge₁₄Te₅₁Se₁₇", "family": "infrared chalcogenide glasses", "design": {"base": "Te", "second": "Ge", "second_percent": 14, "third": "Se", "third_percent": 17, "fourth": "Sb", "fourth_percent": 18}, "nominal_atomic_percent": {"Ge": 14.0, "Sb": 18.0, "Se": 17.0, "Te": 51.0}, "method": "One cell of this glass, which learned potentials quenched from the melt and DFT then relaxed. One cell's values scatter about the glass's. The melts were cooled under a load, which was chosen to bring six trial glasses near their measured densities. So fast a quench leaves more disorder than a real glass has, and the composition may really crystallise or unmix. VASP then calculated the cells in r²SCAN+rVV10 at one k-point, without spin. A cell counts as relaxed if no force is over 0.15 eV/Å. A learned potential proposes how the ions follow a strain or a field, and directions in which it slides are pinned. That can leave one cell's modulus a fifth too high. The moduli are Voigt's averages, an upper bound. Neighbours are counted within 0.4 Å of the sum of their covalent radii but not across four-membered rings, and their means are over the atoms. The mean bond length averages each kind of bond's median. The formation energy is from the elements' crystals and molecules, whose runs had their own cutoff and k-meshes, with no correction. The electrons' responses are plain r²SCAN's. The spectrum is of independent electrons on a finer mesh, with the empty bands raised by HSE06's shift. Tauc's line is fitted where α is 100,000 to 400,000 per cm. The index is at 1550 nm, from that spectrum alone. The index leaves out the defects' absorption, below the Tauc gap or under 0.25 eV in r²SCAN. A nearly gapless cell's index can be a fifth from the others'.", "check_against_measurements": {"summary": "Against measurements on chalcogenide films and glasses, this method's mean error, and its root-mean-square error in a change, were: density 3% low and 4% (32 cases, and 1 with no value); Young's modulus 14% low and 20% (32 cases); index 7% high and 11% (18 cases); dielectric constant κ 4% high and 24% (8 cases, and 2 with no value); Tauc gap 22% low and 29% (27 cases). Over amorphous materials of all sorts, they were 1% high and 2% for 50 bond lengths, and 1% high and 13% for 53 coordination numbers. Between like materials the Tauc gap did no better than predicting no change. There were too few cases to judge dielectric constant κ. No formation energy or thermal conductivity was compared.", "properties": {"density": {"bar": "met", "least_change_taken_as_resolved": "10%"}, "Young's modulus": {"bar": "missed, with an error in a change of 20%, against a bar of 13% and 44% for predicting no change", "least_change_taken_as_resolved": "22%"}, "refractive index": {"bar": "missed, with an error in a change of 11%, against a bar of 3.5% and 22% for predicting no change", "least_change_taken_as_resolved": "13%"}, "mean bond length": {"bar": "missed, with an error in a change of 2.7% among films, against a bar of 2% and 22% for predicting no change", "least_change_taken_as_resolved": "4%"}, "mean coordination number": {"bar": "missed, with an error in a change of 13% (15% among films), against a bar of 10% and 69% for predicting no change", "least_change_taken_as_resolved": "17%"}}, "failed": {"Tauc gap, between like materials": "an error in a change of 29%, against a bar of 9% and 24% for predicting no change"}}, "atoms_in_the_cell": {"Ge": 14, "Sb": 18, "Se": 17, "Te": 51}, "density_g_per_cm3": 5.449, "youngs_modulus_gpa": 19.652, "mean_coordination": 2.52, "mean_bond_length_angstrom": 2.713, "formation_energy_ev_per_atom": -0.023, "bulk_modulus_gpa": 15.652, "shear_modulus_gpa": 7.613, "failures": [], "structure_from_the_learned_potential": {"cubic_cell_side_angstrom": 14.818, "positions_angstrom": {"Ge": [[12.726, 6.296, 3.174], [14.224, 0.754, 5.389], [3.864, 6.739, 12.249], [0.615, 6.634, 10.576], [0.913, 8.384, 2.603], [7.153, 5.549, 13.811], [9.3, 10.781, 6.694], [6.95, 13.874, 14.369], [6.24, 5.202, 6.377], [12.786, 13.559, 5.11], [9.245, 5.681, 5.291], [4.391, 13.779, 11.898], [3.844, 4.774, 9.106], [11.193, 10.16, 12.947]], "Sb": [[10.847, 0.844, 2.588], [2.789, 11.194, 9.388], [6.0, 1.323, 2.381], [5.991, 10.643, 7.505], [8.257, 13.868, 10.926], [13.873, 6.905, 14.222], [2.329, 12.414, 5.597], [7.682, 5.522, 10.247], [0.493, 13.632, 11.531], [0.532, 14.375, 14.605], [2.511, 6.437, 6.113], [9.786, 8.647, 3.477], [11.377, 6.221, 11.38], [1.876, 0.585, 8.392], [13.546, 2.651, 13.111], [3.437, 12.459, 1.379], [11.779, 3.266, 5.746], [6.073, 4.982, 2.347]], "Se": [[9.578, 7.255, 9.812], [8.335, 4.253, 7.065], [2.546, 12.07, 12.155], [3.97, 4.5, 11.461], [13.476, 1.968, 7.295], [8.312, 0.543, 13.117], [11.965, 13.388, 2.902], [5.274, 6.546, 8.189], [2.5, 8.12, 10.827], [5.264, 10.331, 9.967], [7.948, 8.938, 7.426], [7.11, 6.691, 4.66], [0.48, 5.389, 12.595], [7.731, 6.58, 1.044], [7.785, 3.122, 3.078], [9.283, 11.033, 4.313], [1.77, 0.633, 5.457]], "Te": [[0.097, 13.157, 8.663], [6.377, 11.787, 12.913], [0.138, 5.684, 1.802], [12.465, 8.793, 2.543], [12.219, 4.134, 9.513], [5.215, 0.496, 4.974], [2.387, 2.377, 2.26], [0.504, 8.44, 6.43], [4.805, 12.628, 4.096], [10.295, 11.865, 14.735], [4.431, 14.745, 14.55], [2.999, 9.78, 6.642], [9.939, 10.532, 10.698], [4.408, 3.782, 5.283], [4.085, 13.592, 8.471], [10.477, 4.843, 3.01], [13.291, 7.914, 9.853], [2.087, 1.133, 11.35], [5.082, 9.417, 3.389], [1.625, 8.853, 0.002], [4.859, 2.502, 8.294], [9.052, 4.322, 12.475], [11.606, 1.978, 11.094], [10.415, 7.849, 13.907], [3.323, 7.26, 3.336], [11.745, 10.839, 7.736], [12.641, 0.333, 14.447], [13.297, 2.352, 3.459], [6.175, 2.044, 10.759], [8.454, 1.382, 9.339], [8.71, 9.709, 0.654], [7.855, 12.777, 7.521], [3.364, 6.617, 14.794], [5.434, 3.746, 14.526], [9.647, 1.092, 5.237], [0.95, 4.504, 4.858], [14.3, 11.526, 0.26], [1.001, 11.36, 3.282], [10.766, 7.577, 6.206], [10.891, 13.945, 6.823], [10.952, 13.139, 10.83], [7.871, 13.949, 2.024], [6.429, 7.51, 12.1], [5.433, 10.479, 0.648], [1.291, 14.58, 2.568], [13.765, 10.491, 12.54], [13.513, 11.12, 5.509], [12.042, 4.496, 14.593], [1.651, 2.471, 14.425], [1.258, 4.893, 8.659], [13.436, 5.92, 5.723]]}}, "structure_relaxed_by_dft": {"cubic_cell_side_angstrom": 14.993, "positions_angstrom": {"Ge": [[12.82, 6.481, 3.345], [14.445, 0.688, 5.403], [4.004, 6.717, 12.338], [0.677, 6.802, 10.811], [0.841, 8.364, 2.597], [7.337, 5.683, 13.963], [9.479, 10.882, 6.85], [6.877, 13.967, 14.588], [6.326, 5.357, 6.285], [12.941, 13.69, 5.172], [9.412, 5.94, 5.316], [4.381, 13.714, 12.039], [4.013, 4.826, 9.196], [11.515, 10.327, 13.128]], "Sb": [[11.112, 1.071, 2.87], [2.832, 11.135, 9.427], [6.107, 1.387, 2.297], [6.142, 10.76, 7.606], [8.244, 14.155, 11.104], [13.966, 6.911, 14.497], [2.389, 12.55, 5.606], [7.887, 5.778, 10.331], [0.542, 13.6, 11.645], [0.312, 14.649, 14.693], [2.553, 6.5, 6.136], [9.761, 8.996, 3.245], [11.599, 6.379, 11.606], [1.984, 0.443, 8.553], [13.638, 2.769, 13.275], [3.354, 12.411, 1.429], [12.057, 3.242, 6.372], [6.283, 5.186, 2.309]], "Se": [[9.861, 7.355, 9.88], [8.425, 4.431, 6.954], [2.551, 11.982, 12.255], [4.488, 4.49, 11.507], [13.84, 1.763, 7.456], [8.098, 0.563, 13.356], [11.96, 13.657, 3.003], [5.376, 6.592, 8.181], [2.593, 8.255, 11.117], [5.336, 10.439, 10.062], [8.1, 9.056, 7.575], [7.254, 6.891, 4.635], [0.379, 5.427, 12.717], [7.978, 6.699, 0.997], [7.839, 3.206, 3.066], [9.431, 11.237, 4.491], [1.815, 0.52, 5.416]], "Te": [[0.13, 13.209, 8.857], [6.536, 11.851, 13.134], [14.959, 5.687, 1.926], [12.53, 8.942, 2.484], [11.425, 3.917, 9.197], [5.218, 0.582, 4.864], [2.231, 2.218, 2.268], [0.581, 8.527, 6.47], [4.856, 12.85, 4.035], [11.077, 11.865, 0.19], [4.319, 14.712, 14.719], [3.104, 9.873, 6.689], [10.136, 10.892, 11.004], [4.479, 3.889, 5.267], [4.144, 13.557, 8.569], [10.621, 4.953, 3.174], [13.556, 8.103, 10.07], [2.242, 0.929, 11.394], [4.961, 9.497, 3.266], [1.623, 8.712, 14.968], [4.752, 2.51, 8.161], [9.175, 4.471, 12.537], [12.066, 1.829, 10.891], [10.616, 7.983, 13.778], [3.25, 7.293, 3.35], [11.906, 11.066, 7.899], [12.611, 0.427, 14.526], [13.568, 2.361, 3.551], [5.695, 1.582, 10.669], [8.353, 1.637, 9.774], [8.814, 10.515, 0.946], [7.996, 12.914, 7.622], [3.457, 6.566, 14.895], [5.575, 3.914, 14.663], [9.97, 1.217, 5.578], [0.842, 4.569, 5.06], [14.727, 11.787, 0.222], [0.963, 11.37, 3.425], [10.945, 7.752, 6.273], [11.133, 14.021, 7.021], [10.968, 13.541, 11.001], [7.788, 14.066, 2.044], [6.536, 7.641, 12.286], [5.304, 10.447, 0.515], [1.126, 14.557, 2.415], [14.128, 10.593, 12.705], [13.679, 11.238, 5.622], [12.044, 4.54, 14.754], [1.422, 2.71, 14.684], [1.4, 5.053, 8.924], [13.574, 6.145, 5.88]]}}, "run_times": ["melt and quench on a learned NEP in LAMMPS, and an anneal on PET-MAD-S 1.6, 6 runs (100 atoms): 845 to 941 s each on 4 vCPUs (AMD EPYC, Intel Xeon).", "r²SCAN+rVV10 relaxation in VASP, 6 runs (100 atoms): 514 to 1,586 s each on 16 vCPUs (AMD EPYC, Intel Xeon).", "r²SCAN response to a field in VASP, 4 runs (100 atoms): 1,317 to 5,412 s each on 16 vCPUs (AMD EPYC, Intel Xeon).", "r²SCAN+rVV10 force constants in VASP, 4 runs (100 atoms): 605 to 1,102 s each on 16 vCPUs (AMD EPYC).", "r²SCAN+rVV10 elastic constants in VASP, 6 runs (100 atoms): 1,026 to 1,437 s each on 16 vCPUs (AMD EPYC, Intel Xeon).", "HSE06 levels in VASP, 4 runs (100 atoms): 170 to 281 s each on 16 vCPUs (AMD EPYC, Intel Xeon).", "r²SCAN optical spectrum in VASP, 4 runs (100 atoms): 414 to 620 s each on 16 vCPUs (Intel Xeon)."]}